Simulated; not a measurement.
{"formula": "FeRuAl2", "space_group": "P2/m", "property": "electric field gradients and quadrupole couplings", "method": {"name": "r²SCAN", "program": "dft", "known_error": "In our tests on 74 crystals, none a known magnet or with a U, 83 quadrupole couplings lay typically 10% from the measured ones, but small ones can be far off, and in four salts with nearly degenerate d orbitals Fe's Mössbauer splittings were mostly 1.6 to 3 times too large."}, "notes": ["The gradients are for atoms at rest. Vzz is the tensor's principal value of largest size. A coupling is the size of eQVzz/h, for the isotope's tabulated quadrupole moment Q (Stone, IAEA, INDC(NDS)-0833, 2021). A site's number counts its element's sites in the structure's order.", "The gradients are those of the magnetic state, whose order, uneven filling of the orbitals or slight distortion can give a site a gradient or an asymmetry that the structure's symmetry forbids. Where it makes a site's atoms differ, the largest is given. An NQR line leaves out the hyperfine field of that order, which would split it.", "The remaining notes are on the crystal's structure and ground state.", "r²SCAN puts the magnetic metals Cr, Fe and Co too low in energy beside many of their compounds, so one that has been made can seem unstable, most of all where that element is among its competing phases.", "r²SCAN can give a metal moments that are too large, or that the real one lacks, and can choose the wrong order."], "caution": "Some of these results are doubtful; see the notes after them.", "structure": {"cell": {"a": 4.127, "b": 3.02, "c": 8.382, "beta": 93.89}, "sites": [["Fe", "2m", 0.2118, 0, 0.1141], ["Ru", "2m", 0.2707, 0, 0.6336], ["Al", "2n", 0.2315, 0.5, 0.3812], ["Al", "2n", 0.2805, 0.5, 0.8701]], "relaxed_in": "r²SCAN", "starting_structure": "a calculated one from the Alexandria database"}, "values": {"sites": {"Fe": {"Vzz_1e21_V_per_m2": 2.12, "asymmetry": 0.8}, "Ru": {"Vzz_1e21_V_per_m2": 1.47, "asymmetry": 0.4, "isotope": "101Ru", "quadrupole_coupling_size_MHz": 16.3, "highest_NQR_line_MHz": 4.75}, "Al1": {"Vzz_1e21_V_per_m2": 1.05, "asymmetry": 0.96, "Vzz_axis": "at 86° to its shortest bond (to Ru)", "isotope": "27Al", "quadrupole_coupling_size_MHz": 3.71, "highest_NQR_line_MHz": 0.988}, "Al2": {"Vzz_1e21_V_per_m2": 0.94, "asymmetry": 0.58, "Vzz_axis": "at 81° to its shortest bond (to Ru)", "isotope": "27Al", "quadrupole_coupling_size_MHz": 3.34, "highest_NQR_line_MHz": 0.947}}}, "ground_state": {"method": "r²SCAN", "program": "dft", "energy_above_hull_meV_per_atom": 80, "magnetic_order": "antiferromagnetic"}, "notes_on_the_results": {"notes": ["By Löwdin's projections, Al1's p orbital along the axis of Vzz holds 0.73 electrons, and the two across it 0.73 each on average; Al2's p orbital along the axis of Vzz holds 0.79 electrons, and the two across it 0.81 each on average. These counts move charge from anions to cations, so they compare only between sites with like neighbours, and to about 0.03 electron. In our tests an imbalance of under 0.2 electron followed the gradient poorly.", "At Fe and Ru, a coarser mesh of k-points may change the gradient by up to a quarter, or by 0.04 × 10²¹ V/m² where it is small.", "Where the asymmetry is near 1, Vzz's sign and axis say little.", "The remaining notes are on the crystal's structure and ground state.", "The crystal's relaxation began in space group Pmma with 8 atoms in the primitive cell, and didn't keep that symmetry.", "Against the structure on which the magnetic orders were first compared, the lowest one's relaxation strains the crystal by up to 5.0% and shifts atoms by up to 0.17 Å."]}, "run_times": {"this_property": ["r²SCAN single point with electric field gradients, 2 runs (16 atoms, spin-polarised): 77 s (384 k-points) and 3.2 min (896 k-points) on 16 vCPUs (Intel Xeon).", "r²SCAN single point (16 atoms, 384 k-points, spin-polarised): 70 s on 16 vCPUs (AMD EPYC).", "Together these used 90 vCPU-minutes."]}}